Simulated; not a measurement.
{"formula": "Na3CeMn2Se6", "space_group": "C2/m", "property": "Bader charges", "method": {"name": "r²SCAN, with Bader's analysis of the density", "program": "our DFT code", "known_error": "In our tests on over 100 crystals, our DFT code's and VASP's mean charges of an element differed by 0.01 e in the median, and by about 0.3 e at most, in perchlorates, where our DFT code's match a calculation with all the electrons."}, "notes": ["A Bader charge is not an oxidation state: in a salt it's usually smaller, and in an alloy it also counts how the atoms share the space.", "Our own script averages the atoms' charges, and gives any maximum of the density on a bond between two like atoms of a non-metal or metalloid to those atoms.", "Electrons between the atoms, as in an electride, count as an atom's unless the density has a maximum there.", "The remaining notes are on the crystal's structure and ground state.", "r²SCAN leaves the 4f electron of trivalent Ce at the Fermi level, which can make an insulator a metal. A partly filled 4f shell has several states in r²SCAN, and a calculation can end in one that is up to 0.1 eV per atom above the lowest.", "Without a U, r²SCAN can turn an insulating sulfide or selenide with moments into a metal, as r²SCAN did GaV₄S₈ in our tests, though most such metals had no gap in HSE06 either.", "r²SCAN can give a metal moments that are too large, or that the real one lacks, and can choose the wrong order."], "caution": "The crystal's structure or ground state is in some doubt; see the notes after the results.", "structure": {"cell": {"a": 6.824, "b": 11.839, "c": 7.322, "beta": 108.19}, "sites": [["Na", "2a", 0, 0, 0], ["Na", "4g", 0, 0.3375, 0], ["Ce", "2d", 0, 0.5, 0.5], ["Mn", "4h", 0, 0.1671, 0.5], ["Se", "4i", 0.2209, 0, 0.7195], ["Se", "8j", 0.2497, 0.1763, 0.2804]], "relaxed_in": "r²SCAN", "starting_structure": "a calculated one from the Alexandria database"}, "values": {"mean_charges_e": {"Na": 0.85, "Ce": 1.86, "Mn": 1.21, "Se": -1.14}, "mean_basin_volumes_Å3": {"Na": 9.6, "Ce": 19.2, "Mn": 12.2, "Se": 34.8}}, "ground_state": {"method": "r²SCAN", "program": "our DFT code", "energy_above_hull_meV_per_atom": 21, "magnetic_order": "ferromagnetic", "kind_of_order_is_decided_in_this_method": false}, "notes_on_the_results": {"notes": ["The remaining notes are on the crystal's structure and ground state.", "The magnetic order is undecided, since the lowest states are too close to rank with confidence."]}, "run_times": {"this_property": ["Our DFT code, r²SCAN single point with Bader charges (12 atoms, 360 k-points, spin-polarised): 41 s on 16 vCPUs (AMD EPYC)."]}}